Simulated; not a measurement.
{"step": "CHCHCCHC* → CHCCCHC* + H*", "face": "C49-TiSi₂(021)", "about": "Part of a network of reactions for the thermal atomic layer deposition of TiSi2 on itself. The slab was cut from the crystal at rev-vdW-DF2's lattice (a = 3.537, b = 13.585, c = 3.572 Å), and is 8.6 Å thick, with its lowest 56% of atoms held and Si outermost. In rev-vdW-DF2 it had the lowest surface energy, by only 0.1%, of 34 endings of 9 low-index faces that aren't polar, each in its smallest cell, at chemical potentials midway between those of the film's equilibria with its two neighbouring solids. In rev-vdW-DF2's tests of this slab with Cl, CO and an adatom, a finer k-mesh than the energies' moved an energy of adsorption by up to 0.010 eV (0.7%), a wider cell (where the site was the same) by 0.01 eV (0.8%), and more held layers by 0.04 eV (3.3%), where the percentages are of those energies' mean size. By rev-vdW-DF2's static energies this ending would take up more Si even at the film's Si-poor limit, so a lone fragment here binds to a face that would probably be partly covered. The solid TiSi2 of a cycle's reactions is the usual form, against which this one's static energy is -0.015 eV an atom in rev-vdW-DF2. The film is taken to be this form of the crystal, though it may grow in another, or be amorphous.", "method": "Plane-wave PAW DFT in our DFT code. rev-vdW-DF2 made the structures and vibrations, from starts that learned potentials proposed, and r²SCAN+rVV10, optB88-vdW and RPBE are single points on those structures. optB88-vdW is close kin to rev-vdW-DF2, so their agreement shows little, and RPBE has no dispersion, so it binds large fragments too weakly. A star marks what is adsorbed. Each fragment is alone in its cell on a clean face, where a film that grows is crowded and rough. Energies are electronic, with no zero-point energy unless they say so. The slab is Ti30Si60, with its lowest 50 atoms held, in a cell of 1.36 nm² by 25 Å, with a dipole correction. Its k-mesh is 2×2 shifted for structures and 3×3 for energies, which are extrapolated from a Gaussian smearing of 0.2 eV. Each energy had a search for lower electronic states. rev-vdW-DF2's also tested for a magnet, and the other methods have spin only where it found one. Wavenumbers are with the slab held still, so by the reduced mass the stretch of a bond to one of its atoms is too low, by up to about half where that atom is much the lighter. Reactants and products are each at their lowest found, and apart, from runs that aren't among those timed here. Atoms count as bonded within 1.22 times the sum of their covalent radii plus 0.1 Å, and hollows of different stacking aren't told apart.", "search": "The learned potential PET-MAD began 18 scans and 40 guesses with the bonds half made, and refined the lowest, which it also tried at 24 other places. Another learned potential climbed from 32 copies of the lowest tops. DFT tried 2 of the lowest paths, and a lower one may exist. Moves between sites and conformers are taken to be faster than the step. One calculator jumped between all these structures, which is the likely cause of any warning on its trajectory's energy.", "known_errors": ["Against 15 barriers of small molecules on Ru, Rh, Ir and NiAl, derived from measurements (three are those of functionals that match molecular beams, one of them RPBE), the mean absolute error was 0.41 eV (46% of the mean size) in rev-vdW-DF2, 0.50 (55%) in r²SCAN+rVV10, 0.35 (39%) in optB88-vdW and 0.16 (18%) in RPBE. On average rev-vdW-DF2 put the 7 from the gas 0.56 eV (77%) too low, the 5 splittings on the surface 0.29 eV (31%) too low and the 3 recombinations 0.28 eV (22%) too high. In rev-vdW-DF2, 29 differences between them of over 0.2 eV (0.87 on average) were 58% off, and 86% had the right sign. So rev-vdW-DF2 missed our pass mark (0.2 eV and 25%, with differences under 50% off and 85% right in sign). RPBE met it. Trends between faces are barely tested. No measured case had a halogen, a precursor or a large ligand, or was on Mo or a silicide.", "A random 162 steps were searched again on PET-MAD alone, about three times as hard and from another seed. In rev-vdW-DF2 its top was over 0.1 eV lower (about 14% of a typical barrier) in 24, and that much higher in 11. Only 10 of the lower ones were converged saddles that lead to the products, and those were at most 0.5 eV lower.", "As a test of the program alone, VASP made r²SCAN+rVV10 single points on the same structures for 1099 steps of smaller fragments without spin. Its barriers differed from our DFT code's by a mean 0.004 eV (0.6% of their mean size), and by at most 0.03."], "outcome": "The top is a saddle that was converged on DFT's forces, with a negative curvature along its mode. DFT relaxations from its two sides gave the structures before and after it. Those could stop at 0.05 eV/Å, so either may be a shelf and no true minimum.", "top_above_the_reactants_eV": {"rev-vdW-DF2": 1.91, "r²SCAN+rVV10": 2.01, "optB88-vdW": 1.93, "RPBE": 1.93, "range": "0.10 eV, 5% of their mean size (0.10 eV without RPBE)"}, "reaction_energy_eV": {"rev-vdW-DF2": 0.6, "r²SCAN+rVV10": 0.56, "optB88-vdW": 0.61, "RPBE": 0.73, "range": "0.17 eV, 27% of their mean size (0.05 eV without RPBE)", "signs": "agree"}, "rates": {"about": "By transition-state theory, at kT/h over the highest in free energy of the top and the two sides, with no tunnelling, diffusion or count of equivalent paths. Where two fragments meet, a constant is per site, and is to be multiplied by both coverages. The adsorbate's atoms vibrate harmonically on a rigid slab, with imaginary modes and those under 50 cm⁻¹ raised to that, which understates the entropy of what is loosely bound.", "°C": [200, 300, 400], "forward": {"rev-vdW-DF2_zero_point_change_to_the_top_eV": -0.2, "rev-vdW-DF2_prefactor_over_the_top_at_300_°C_per_s": "2.3e+13", "log10_rate_constant_per_s": {"rev-vdW-DF2": [-5.0, -1.7, 0.7], "r²SCAN+rVV10": [-6.0, -2.5, 0.0], "optB88-vdW": [-5.1, -1.8, 0.6], "RPBE": [-5.2, -1.9, 0.5], "range": [1.0, 0.8, 0.7], "range_without_RPBE": [1.0, 0.8, 0.7]}}, "backward": {"rev-vdW-DF2_zero_point_change_to_the_top_eV": -0.04, "rev-vdW-DF2_prefactor_over_the_top_at_300_°C_per_s": "3.1e+13", "log10_rate_constant_per_s": {"rev-vdW-DF2": [-0.1, 2.3, 4.1], "r²SCAN+rVV10": [-1.5, 1.2, 3.1], "optB88-vdW": [-0.1, 2.3, 4.1], "RPBE": [1.0, 3.3, 4.9], "range": [2.5, 2.1, 1.8], "range_without_RPBE": [1.4, 1.1, 1.0]}}}, "in_rev-vdW-DF2": {"apart": {"CHCHCCHC*": "C to 1 Si and 2 Ti; C to 1 Ti; C to 1 Si and 1 Ti (×2)", "CHCCCHC*": "C to 2 Si and 2 Ti; C to 1 Ti; C to 1 Si and 1 Ti (×2); C to 1 Si and 2 Ti", "H*": "H to 1 Si"}, "along_the_path": {"before": {"eV_against_the_top_on_the_structures_mesh": -1.9, "parting_C5–H6_Å": 1.1, "bonded": "C to 1 Si and 2 Ti; C to 1 Ti; C to 1 Si and 1 Ti (×2)"}, "top": {"eV_against_the_top_on_the_structures_mesh": 0.0, "parting_C5–H6_Å": 2.62, "bonded": "C to 1 Si and 2 Ti; C to 1 Ti; C to 1 Si and 1 Ti (×2); H to 1 Si"}, "after": {"eV_against_the_top_on_the_structures_mesh": -0.17, "parting_C5–H6_Å": 2.95, "bonded": "C to 1 Si and 2 Ti; C to 1 Ti; C to 1 Si and 1 Ti (×2); C to 2 Ti; H to 1 Si"}}, "at_the_top": {"bonds_to_the_slab_Å": {"C1–Si(s)": [1.89], "C1–Ti(s)": [2.15, 2.3], "C2–Ti(s)": [2.34], "C4–Si(s)": [1.94], "C4–Ti(s)": [2.31], "H6–Si(s)": [1.51], "C7–Si(s)": [1.96], "C7–Ti(s)": [2.41]}, "own_bonds_Å": {"C1–C2": 1.4, "C2–H3": 1.1, "C2–C4": 1.45, "C4–C5": 1.37, "C5–C7": 1.33, "C7–H8": 1.1}, "bader_charge_e": -3.28, "bader_charges_e": {"C1": -1.16, "C2": -0.07, "H3": 0.05, "C4": -0.66, "C5": -0.29, "H6": -0.58, "C7": -0.66, "H8": 0.09}, "work_function_eV": {"clean": 4.95, "with_it": 4.63}, "d_band_centre_of_the_bonded_atoms_when_clean_eV": 1.01, "largest_move_of_a_slab_atom_Å": 0.32, "wavenumbers_cm-1": "166 197 233 294 324 328 374 439 462 469 481 509 628 645 858 931 1029 1151 1241 1322 1608 1942 2970 3014", "structure_Å": "C1 0.00 0.00 0.44; C2 0.64 -1.01 1.18; H3 1.38 -0.73 1.95; C4 0.69 -2.41 0.83; C5 1.79 -3.20 1.05; H6 3.51 -1.28 1.47; C7 2.65 -4.22 0.95; H8 3.19 -4.62 1.81; Ti(s) 1.23 -1.22 -1.08; Ti(s) -1.35 0.94 -0.95; Si(s) 1.15 1.47 0.11; Si(s) -0.53 -3.25 -0.42; Si(s) 3.77 -0.83 0.05; Ti(s) 3.85 -3.50 -1.02; Si(s) 2.16 -5.49 -0.46"}}, "doubts": ["Some of these results are doubtful; see the notes after them."], "notes_on_the_results": {"doubts": ["CHCCCHC* moves an atom of the slab by 0.99 Å, so it doesn't simply lie on the face as that was cut.", "On a rigid slab the saddle has no imaginary mode, so its lowest one is left out of the rates."]}, "run_times": ["a search for a fragment's poses with the learned potential PET-MAD (98 atoms): 760 s on 16 vCPUs (AMD EPYC).", "a search for a step's saddles with the learned potential PET-MAD (98 atoms): 585 s on 16 vCPUs (AMD EPYC).", "rev-vdW-DF2 search for a saddle and its ends in our DFT code, with the learned potential PET-MAD choosing the steps (98 atoms): 1,867 s on 16 vCPUs (AMD EPYC).", "rev-vdW-DF2 relaxation of a slab in our DFT code (90 atoms): 52 s on 16 vCPUs (Intel Xeon).", "rev-vdW-DF2 single point on a slab in our DFT code, with a search for lower electronic states, 3 runs (90 to 98 atoms): 31 to 283 s each on 16 vCPUs (AMD EPYC, Intel Xeon).", "r²SCAN+rVV10 single point on a slab in our DFT code, with a search for lower electronic states, 2 runs (90 to 98 atoms): 119 to 248 s each on 16 vCPUs (AMD EPYC).", "optB88-vdW single point on a slab in our DFT code, with a search for lower electronic states, 2 runs (90 to 98 atoms): 33 to 49 s each on 16 vCPUs (AMD EPYC).", "RPBE single point on a slab in our DFT code, with a search for lower electronic states, 2 runs (90 to 98 atoms): 44 to 92 s each on 16 vCPUs (AMD EPYC).", "searches for saddles and their ends with a learned potential, and not DFT (98 atoms): 21 s on one shared H100.", "rev-vdW-DF2 force constants of an adsorbate by finite differences in our DFT code, 2 runs (98 atoms): 360 to 513 s each on 16 vCPUs (AMD EPYC, Intel Xeon)."]}